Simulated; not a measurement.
{"formula": "AgSbO3", "space_group": "Fd-3m", "property": "effective masses", "method": {"name": "r²SCAN without spin–orbit coupling or phonons, as the bare bands' conductivity masses, averaged over each edge's carriers at 300 K", "program": "The DFT code and BoltzTraP2 26.3.1"}, "notes": ["The distance to the next band is the least at one k-point, among the states within 0.1 eV of the edge.", "Spin–orbit coupling on its heavy atoms can change the masses markedly.", "The remaining notes are on the crystal's structure and ground state.", "r²SCAN puts Cu's and Ag's filled d levels too high, so such a compound's gap is typically 0.8 to 1.5 eV too narrow, and can close.", "With spin–orbit coupling a gap in r²SCAN is usually too narrow, so it needn't be nearer the real one than the gap without."], "caution": "Some of these results are doubtful; see the notes after them.", "values": {"electron_mass_mₑ": 0.26, "electron_density_of_states_mass_mₑ": 0.26, "effective_density_of_conduction_states_at_300_K_per_cm3": 3.3e+18, "conduction_bottom_at": "Γ", "distance_to_the_next_conduction_band_eV": 2.33, "hole_mass_mₑ": 5.2, "hole_density_of_states_mass_mₑ": 18, "effective_density_of_valence_states_at_300_K_per_cm3": 1.9e+21, "valence_top_at": "Γ", "distance_to_the_next_valence_band_eV": 0.0}, "structure": {"origin_choice": 2, "cell": {"a": 10.285}, "sites": [["Ag", "16c", 0, 0, 0], ["Sb", "16d", 0.5, 0.5, 0.5], ["O", "48f", 0.4257, 0.125, 0.125]], "relaxed_in": "r²SCAN", "starting_structure": "a measured one from the Crystallography Open Database"}, "ground_state": {"method": "r²SCAN", "program": "dft", "energy_above_hull_meV_per_atom": 0, "magnetic_order": "none"}, "notes_on_the_results": {"notes": ["Three bands meet at the valence top.", "The gap of these bands, 0.95 eV, is well under HSE06's with spin–orbit coupling, 2.00, so a light band's mass is probably too light."], "on_the_method": {"known_error": "We have no test on bands as narrow as its holes', whose masses depend strongly on the functional, and whose real carriers often hop as small polarons."}}, "run_times": {"this_property": ["r²SCAN single point with band energies, 3 runs (20 atoms, 5×5×5 k-mesh): from 11 s (bands at 1 k-point) to 16 s (bands at 21 k-points) on 4 vCPUs (AMD EPYC), summing to 40 s.", "r²SCAN single point with band energies, 4 runs (20 atoms, 5×5×5 k-mesh): from 12 s (bands at 84 k-points) to 30 s (bands at 320 k-points) on 16 vCPUs (AMD EPYC), summing to 72 s.", "BoltzTraP2, band interpolation and Boltzmann transport (20 atoms, 9 bands, 340 irreducible k-points): 9 s on 4 vCPUs (AMD EPYC).", "Together these used 22 vCPU-minutes."]}}